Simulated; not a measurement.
{"material": "amorphous Hf₀.₇Si₀.₃O₂ on InGaSb₂", "family": "amorphous insulators on silicon, germanium and other cubic channels", "design": {"channel": "InGaSb2", "host": "Hf", "guest": "Si", "share": 0.3, "nitrogen": 0}, "what": "one periodic stack of amorphous Hf₀.₇Si₀.₃O₂ and InGaSb₂(001), with two interfaces", "formula": "Ga24Hf40In24O126Sb40Si17", "method": "A stack is periodic, with two abrupt interfaces on InGaSb₂(001), and has no native oxide, interlayer, hydrogen or fixed charge. Both of the channel's faces end in Ga and In. The insulator has just enough extra anions to take the electrons of the faces' cut bonds. The channel is an unstrained, ordered cell of eight atoms, and not a random alloy. The insulator was melted and quenched between the faces by the learned potential PET-MAD, with every mass set to 25 u, under restraints that keep the channel whole, its back bonds free of anions, the anions apart and the film unpolarised. Then r²SCAN relaxed it for up to about eight steps at one k-point, with the channel's inner planes held, and lined up the two sides by the potentials at their atoms. The insulator's edges are medians over 6 cells of the glass alone, which PET-MAD quenched and r²SCAN relaxed. They are from PBE0 with 1/ε∞ of exact exchange, in one snapshot of PET-MAD's zero-point and 300 K vibrations. The channel's edges are HSE06's at r²SCAN's lattice, with the valence edge raised as spin–orbit coupling raises r²SCAN's. The code is our DFT code, but for the channel's lattice and spin–orbit shift and the glass's ε∞, which are VASP's.", "check_against_measurements": {"summary": "This method failed its check, against internal photoemission from one group on 12 channels and photoemission from seven groups on silicon. Between channels, a change in the insulator's conduction edge over the channel's valence edge was 0.68 eV off (root mean square), where 0.5 was allowed and predicting no change gives 0.70. A change of insulator was 0.69 eV off for electrons, against 0.64, and 0.87 for holes, against 0.92. Without silica, both were about twice as far off as predicting no change. Against internal photoemission, the conduction edges of insulators other than silica lay 0.5 eV too low on silicon, on average, and 0.5 eV too high on germanium. Barriers for holes were 0.7 eV too high on average, and Al₂O₃'s and HfO₂'s on silicon 0.9 to 2.3 eV too high. Nine of the alloy channels weren't compared, SiGe among them. The channel's gap, which the barrier for electrons subtracts, is unchecked, as are the density, the permittivity and the bonds.", "properties": {}}, "caveats": ["The potential feels no long-range field, and it sets where the ions near the interface end up, and so the interface's dipole. Melting eight pairs again in r²SCAN moved their mean barriers by up to 0.7 eV, and the standard errors leave that out.", "A stack has a gap if r²SCAN gives it over 0.3 eV at its one k-point. The others are averaged in, and the mean is unsound if they are the majority.", "By our own rule, a cell is partly crystallised if its cations' strongest Bragg peak is over half a perfect crystal's. Glassy ones have 0.15 to 0.4 of it, and some lie between.", "The hybrid's gaps of these glasses can miss those of real films by about 2 eV either way. Silica's is 9.9 eV against a measured 8.9 (Afanas'ev and Stesmans, 2000)."], "caution": "Some of these results are doubtful; see the notes after them.", "this_stack": {"electron_barrier_ev": 2.982, "hole_barrier_ev": 3.799, "r2scan_gap_at_one_k_point_ev": 1.021}, "mean_of_all_stacks": {"electron_barrier_ev": 3.314, "hole_barrier_ev": 3.467, "percent_with_a_gap": 90.0}, "partly_crystallised": false, "strongest_bragg_peak_of_the_cations": 0.211, "mean_atom_of_the_channel_faces": {"bonds_to_insulator_anions": 2.312, "bonds_to_insulator_cations": 0.125, "bonds_along_the_face": 0.0, "share_with_under_four_bonds": 0.0}, "largest_force_left_ev_angstrom": 0.083, "quench_ps": 13.8, "structure_from_learned_potential": {"lattice_angstrom": [[12.697, 0.0, 0.0], [0.0, 12.697, 0.0], [0.0, 0.0, 33.234]], "sites_fractional": [["Ga", 0.9814, 0.0422, 0.4616], ["In", 0.2567, 0.2651, 0.4963], ["Ga", 0.0277, 0.5325, 0.4724], ["In", 0.2228, 0.7453, 0.4629], ["Ga", 0.5241, 0.9947, 0.4746], ["In", 0.6959, 0.2036, 0.4776], ["Ga", 0.4393, 0.4818, 0.4884], ["In", 0.749, 0.7265, 0.4816], ["Sb", 0.1286, 0.3723, 0.4336], ["Sb", 0.3862, 0.133, 0.4379], ["Sb", 0.0993, 0.8912, 0.4235], ["Sb", 0.3827, 0.6231, 0.4299], ["Sb", 0.5929, 0.3771, 0.4403], ["Sb", 0.8604, 0.1587, 0.4201], ["Sb", 0.6321, 0.8648, 0.4289], ["Sb", 0.8816, 0.6211, 0.4275], ["Ga", 0.0112, 0.2641, 0.3807], ["In", 0.2575, 0.0085, 0.3845], ["Ga", 0.9962, 0.7494, 0.3806], ["In", 0.25, 0.4972, 0.3821], ["Ga", 0.4939, 0.2501, 0.385], ["In", 0.75, 0.9992, 0.3804], ["Ga", 0.5042, 0.7504, 0.3827], ["In", 0.7404, 0.49, 0.3851], ["Sb", 0.1164, 0.125, 0.3343], ["Sb", 0.3836, 0.375, 0.3343], ["Sb", 0.1164, 0.625, 0.3343], ["Sb", 0.3836, 0.875, 0.3343], ["Sb", 0.6164, 0.125, 0.3343], ["Sb", 0.8836, 0.375, 0.3343], ["Sb", 0.6164, 0.625, 0.3343], ["Sb", 0.8836, 0.875, 0.3343], ["Ga", 0.0, 0.0, 0.2865], ["In", 0.25, 0.25, 0.2865], ["Ga", 0.0, 0.5, 0.2865], ["In", 0.25, 0.75, 0.2865], ["Ga", 0.5, 0.0, 0.2865], ["In", 0.75, 0.25, 0.2865], ["Ga", 0.5, 0.5, 0.2865], ["In", 0.75, 0.75, 0.2865], ["Sb", 0.1164, 0.375, 0.2388], ["Sb", 0.3836, 0.125, 0.2388], ["Sb", 0.1164, 0.875, 0.2388], ["Sb", 0.3836, 0.625, 0.2388], ["Sb", 0.6164, 0.375, 0.2388], ["Sb", 0.8836, 0.125, 0.2388], ["Sb", 0.6164, 0.875, 0.2388], ["Sb", 0.8836, 0.625, 0.2388], ["Ga", 0.0, 0.25, 0.191], ["In", 0.25, 0.0, 0.191], ["Ga", 0.0, 0.75, 0.191], ["In", 0.25, 0.5, 0.191], ["Ga", 0.5, 0.25, 0.191], ["In", 0.75, 0.0, 0.191], ["Ga", 0.5, 0.75, 0.191], ["In", 0.75, 0.5, 0.191], ["Sb", 0.1164, 0.125, 0.1433], ["Sb", 0.3836, 0.375, 0.1433], ["Sb", 0.1164, 0.625, 0.1433], ["Sb", 0.3836, 0.875, 0.1433], ["Sb", 0.6164, 0.125, 0.1433], ["Sb", 0.8836, 0.375, 0.1433], ["Sb", 0.6164, 0.625, 0.1433], ["Sb", 0.8836, 0.875, 0.1433], ["Ga", 0.0015, 0.0006, 0.0955], ["In", 0.2572, 0.2435, 0.0919], ["Ga", 0.0039, 0.4993, 0.0964], ["In", 0.2575, 0.7433, 0.0966], ["Ga", 0.4989, 0.9983, 0.0944], ["In", 0.7433, 0.2551, 0.0931], ["Ga", 0.5098, 0.4893, 0.0958], ["In", 0.7611, 0.7414, 0.0936], ["Sb", 0.1337, 0.3937, 0.0463], ["Sb", 0.3745, 0.1032, 0.0401], ["Sb", 0.1231, 0.8714, 0.0523], ["Sb", 0.3912, 0.6145, 0.0513], ["Sb", 0.6055, 0.3664, 0.0417], ["Sb", 0.895, 0.1399, 0.0477], ["Sb", 0.6262, 0.8785, 0.0493], ["Sb", 0.8913, 0.6092, 0.0464], ["Ga", 0.9885, 0.3006, 0.0034], ["In", 0.2124, 0.9954, 0.9916], ["Ga", 0.9978, 0.7609, 0.006], ["In", 0.2672, 0.5117, 0.9897], ["Ga", 0.4669, 0.239, 0.9894], ["In", 0.7303, 0.0381, 0.0057], ["Ga", 0.5456, 0.7092, 0.012], ["In", 0.762, 0.4807, 0.9944], ["O", 0.8472, 0.7225, 0.5309], ["O", 0.6566, 0.1164, 0.8882], ["O", 0.9998, 0.0487, 0.891], ["Hf", 0.4249, 0.6391, 0.9268], ["O", 0.4349, 0.8575, 0.6489], ["O", 0.1324, 0.6461, 0.8861], ["Si", 0.6677, 0.6832, 0.6221], ["O", 0.869, 0.5287, 0.6569], ["Si", 0.8386, 0.7806, 0.5732], ["Hf", 0.1604, 0.4912, 0.885], ["O", 0.7918, 0.3267, 0.5968], ["O", 0.9968, 0.7337, 0.7485], ["Si", 0.048, 0.8407, 0.7688], ["O", 0.1654, 0.3172, 0.5499], ["O", 0.7377, 0.1123, 0.5998], ["O", 0.0263, 0.6075, 0.5822], ["Hf", 0.073, 0.8859, 0.629], ["O", 0.3649, 0.0445, 0.8656], ["O", 0.1658, 0.5686, 0.7565], ["O", 0.0032, 0.7678, 0.6708], ["O", 0.4162, 0.9183, 0.4978], ["Hf", 0.1641, 0.1225, 0.7671], ["Hf", 0.1995, 0.2529, 0.9251], ["O", 0.3496, 0.3982, 0.5167], ["O", 0.054, 0.3385, 0.7695], ["O", 0.2039, 0.9194, 0.6593], ["Si", 0.7209, 0.5321, 0.7827], ["Si", 0.3688, 0.0552, 0.7358], ["O", 0.3121, 0.296, 0.8801], ["O", 0.0173, 0.8582, 0.8142], ["O", 0.6146, 0.0364, 0.809], ["Si", 0.374, 0.8507, 0.5352], ["Hf", 0.0367, 0.9978, 0.5419], ["O", 0.079, 0.175, 0.7183], ["O", 0.762, 0.882, 0.5682], ["O", 0.9183, 0.27, 0.8513], ["Hf", 0.2182, 0.0064, 0.8926], ["O", 0.5958, 0.9897, 0.6637], ["Hf", 0.1978, 0.7637, 0.9196], ["O", 0.3431, 0.827, 0.8076], ["Hf", 0.8843, 0.8374, 0.7124], ["O", 0.3499, 0.4535, 0.8011], ["Hf", 0.403, 0.3817, 0.9184], ["O", 0.1706, 0.7724, 0.6037], ["Si", 0.271, 0.8853, 0.775], ["Hf", 0.1251, 0.6684, 0.7164], ["O", 0.6602, 0.6267, 0.9937], ["O", 0.7812, 0.6384, 0.7995], ["Hf", 0.5925, 0.3151, 0.8168], ["O", 0.3372, 0.5196, 0.8797], ["Si", 0.5037, 0.2106, 0.6018], ["O", 0.0143, 0.4029, 0.6154], ["O", 0.0852, 0.3298, 0.8891], ["O", 0.4878, 0.2019, 0.8359], ["O", 0.1274, 0.8804, 0.8816], ["O", 0.8314, 0.9323, 0.671], ["O", 0.6425, 0.5848, 0.7477], ["O", 0.2557, 0.7109, 0.6898], ["O", 0.8774, 0.8316, 0.9918], ["O", 0.2207, 0.255, 0.7969], ["O", 0.8078, 0.8147, 0.8429], ["O", 0.4728, 0.0893, 0.7131], ["Hf", 0.4613, 0.7743, 0.8383], ["O", 0.02, 0.0245, 0.6567], ["Hf", 0.5369, 0.0512, 0.8586], ["Si", 0.836, 0.8713, 0.9489], ["O", 0.1743, 0.8085, 0.758], ["O", 0.6092, 0.6452, 0.5817], ["O", 0.6308, 0.8001, 0.6338], ["O", 0.9157, 0.8341, 0.9126], ["O", 0.4169, 0.4978, 0.9583], ["O", 0.2859, 0.1466, 0.5491], ["O", 0.3662, 0.7483, 0.8875], ["O", 0.0824, 0.5677, 0.6694], ["Si", 0.4123, 0.5052, 0.8385], ["O", 0.3344, 0.2815, 0.9626], ["Hf", 0.7754, 0.0246, 0.544], ["O", 0.2272, 0.4216, 0.9344], ["Si", 0.5548, 0.868, 0.6635], ["O", 0.6822, 0.3094, 0.8704], ["O", 0.5985, 0.7896, 0.7975], ["O", 0.0664, 0.8521, 0.5276], ["O", 0.6715, 0.1552, 0.7063], ["O", 0.9994, 0.3571, 0.693], ["Hf", 0.9608, 0.0945, 0.9447], ["Hf", 0.1354, 0.4067, 0.6651], ["Si", 0.9997, 0.2744, 0.7315], ["O", 0.6451, 0.0503, 0.5029], ["O", 0.9545, 0.7999, 0.5945], ["O", 0.4968, 0.4173, 0.8583], ["Hf", 0.9625, 0.6416, 0.6347], ["O", 0.3543, 0.9283, 0.7412], ["O", 0.668, 0.4697, 0.8197], ["O", 0.8858, 0.2028, 0.6559], ["Si", 0.5382, 0.6679, 0.5424], ["O", 0.569, 0.8154, 0.7077], ["O", 0.2594, 0.9041, 0.9399], ["Hf", 0.7298, 0.278, 0.7365], ["Hf", 0.9659, 0.6436, 0.9165], ["O", 0.8934, 0.3777, 0.973], ["O", 0.7507, 0.3753, 0.6849], ["O", 0.0435, 0.1381, 0.8018], ["O", 0.3497, 0.1145, 0.7783], ["O", 0.882, 0.2412, 0.7417], ["Hf", 0.9304, 0.3573, 0.9115], ["O", 0.4574, 0.5645, 0.5382], ["O", 0.9968, 0.9281, 0.7393], ["O", 0.8898, 0.9938, 0.5048], ["Si", 0.812, 0.6861, 0.8442], ["Hf", 0.334, 0.5223, 0.5789], ["Hf", 0.8661, 0.0599, 0.6387], ["Si", 0.3451, 0.061, 0.5788], ["O", 0.836, 0.2132, 0.9181], ["O", 0.556, 0.893, 0.8613], ["O", 0.5178, 0.7362, 0.957], ["O", 0.408, 0.2959, 0.5996], ["O", 0.5154, 0.2752, 0.9348], ["O", 0.5939, 0.3357, 0.759], ["O", 0.467, 0.7726, 0.5509], ["O", 0.9135, 0.0341, 0.5808], ["Hf", 0.8779, 0.3543, 0.6456], ["O", 0.2059, 0.5637, 0.5527], ["O", 0.5708, 0.5753, 0.9106], ["O", 0.2797, 0.6562, 0.9537], ["O", 0.9958, 0.4601, 0.5181], ["Hf", 0.6616, 0.7456, 0.7443], ["O", 0.3504, 0.6429, 0.6124], ["Hf", 0.6779, 0.6821, 0.9372], ["O", 0.8259, 0.0155, 0.8401], ["O", 0.2914, 0.1036, 0.6213], ["O", 0.772, 0.1975, 0.5338], ["Hf", 0.1665, 0.0879, 0.6627], ["O", 0.7925, 0.6992, 0.7092], ["O", 0.5373, 0.187, 0.6477], ["Hf", 0.3023, 0.7791, 0.6417], ["O", 0.183, 0.1535, 0.8664], ["O", 0.2191, 0.3904, 0.7133], ["Hf", 0.2082, 0.4275, 0.7727], ["Hf", 0.1181, 0.7173, 0.5487], ["O", 0.0516, 0.0111, 0.9764], ["O", 0.0438, 0.2368, 0.9545], ["O", 0.6062, 0.6697, 0.5022], ["O", 0.1379, 0.4351, 0.8294], ["O", 0.0229, 0.4982, 0.9199], ["O", 0.7903, 0.459, 0.7533], ["Hf", 0.704, 0.9099, 0.8131], ["O", 0.8388, 0.4577, 0.8846], ["O", 0.2371, 0.4246, 0.6138], ["O", 0.2595, 0.0904, 0.7122], ["Hf", 0.75, 0.5346, 0.6972], ["O", 0.7962, 0.6964, 0.6096], ["O", 0.8271, 0.0011, 0.9511], ["O", 0.7657, 0.8671, 0.7582], ["Hf", 0.2542, 0.2607, 0.5956], ["O", 0.1973, 0.9803, 0.7911], ["O", 0.602, 0.2581, 0.5762], ["O", 0.7219, 0.6421, 0.8746], ["O", 0.9281, 0.6584, 0.8591], ["O", 0.4683, 0.0982, 0.581], ["Hf", 0.6738, 0.2431, 0.9311], ["O", 0.0651, 0.7287, 0.9556], ["O", 0.104, 0.6508, 0.491], ["O", 0.4664, 0.6178, 0.8293], ["Hf", 0.9527, 0.9164, 0.8622], ["Hf", 0.3288, 0.1853, 0.8357], ["O", 0.6527, 0.5965, 0.6567], ["O", 0.2705, 0.7772, 0.5246], ["Hf", 0.6853, 0.4734, 0.884], ["O", 0.1221, 0.9998, 0.5908], ["O", 0.2222, 0.1029, 0.9407], ["O", 0.0825, 0.0888, 0.4973], ["O", 0.1597, 0.2447, 0.644], ["Hf", 0.7927, 0.1725, 0.8516], ["O", 0.6933, 0.4029, 0.9405], ["O", 0.6478, 0.1602, 0.9802], ["Si", 0.7269, 0.2309, 0.5786], ["O", 0.339, 0.9349, 0.5707], ["O", 0.7187, 0.8317, 0.9381], ["Hf", 0.0673, 0.2739, 0.8298], ["Hf", 0.0837, 0.4533, 0.5645], ["O", 0.7259, 0.2282, 0.8013], ["Si", 0.5723, 0.1053, 0.6829], ["O", 0.8279, 0.6231, 0.9446]]}, "structure_after_r2scan": {"lattice_angstrom": [[12.697, 0.0, 0.0], [0.0, 12.697, 0.0], [0.0, 0.0, 33.234]], "sites_fractional": [["Ga", 0.9724, 0.0295, 0.4619], ["In", 0.2616, 0.2683, 0.4967], ["Ga", 0.031, 0.5259, 0.4712], ["In", 0.2214, 0.7464, 0.4618], ["Ga", 0.521, 0.9958, 0.4731], ["In", 0.6923, 0.2062, 0.4774], ["Ga", 0.4425, 0.4831, 0.4896], ["In", 0.7465, 0.7291, 0.4817], ["Sb", 0.1298, 0.3682, 0.4335], ["Sb", 0.3849, 0.1348, 0.4381], ["Sb", 0.0964, 0.8885, 0.4223], ["Sb", 0.3839, 0.624, 0.4312], ["Sb", 0.5914, 0.3776, 0.4403], ["Sb", 0.8593, 0.1578, 0.4221], ["Sb", 0.6306, 0.865, 0.4289], ["Sb", 0.8828, 0.6227, 0.4292], ["Ga", 0.009, 0.261, 0.3808], ["In", 0.2561, 0.008, 0.3846], ["Ga", 0.9942, 0.7466, 0.3797], ["In", 0.2514, 0.4978, 0.3826], ["Ga", 0.4938, 0.2504, 0.3845], ["In", 0.7504, 0.9993, 0.3806], ["Ga", 0.5039, 0.7499, 0.3823], ["In", 0.7429, 0.4928, 0.3857], ["Sb", 0.1164, 0.125, 0.3343], ["Sb", 0.3836, 0.375, 0.3343], ["Sb", 0.1164, 0.625, 0.3343], ["Sb", 0.3836, 0.875, 0.3343], ["Sb", 0.6164, 0.125, 0.3343], ["Sb", 0.8836, 0.375, 0.3343], ["Sb", 0.6164, 0.625, 0.3343], ["Sb", 0.8836, 0.875, 0.3343], ["Ga", 0.0, 0.0, 0.2865], ["In", 0.25, 0.25, 0.2865], ["Ga", 0.0, 0.5, 0.2865], ["In", 0.25, 0.75, 0.2865], ["Ga", 0.5, 0.0, 0.2865], ["In", 0.75, 0.25, 0.2865], ["Ga", 0.5, 0.5, 0.2865], ["In", 0.75, 0.75, 0.2865], ["Sb", 0.1164, 0.375, 0.2388], ["Sb", 0.3836, 0.125, 0.2388], ["Sb", 0.1164, 0.875, 0.2388], ["Sb", 0.3836, 0.625, 0.2388], ["Sb", 0.6164, 0.375, 0.2388], ["Sb", 0.8836, 0.125, 0.2388], ["Sb", 0.6164, 0.875, 0.2388], ["Sb", 0.8836, 0.625, 0.2388], ["Ga", 0.0, 0.25, 0.191], ["In", 0.25, 0.0, 0.191], ["Ga", 0.0, 0.75, 0.191], ["In", 0.25, 0.5, 0.191], ["Ga", 0.5, 0.25, 0.191], ["In", 0.75, 0.0, 0.191], ["Ga", 0.5, 0.75, 0.191], ["In", 0.75, 0.5, 0.191], ["Sb", 0.1164, 0.125, 0.1433], ["Sb", 0.3836, 0.375, 0.1433], ["Sb", 0.1164, 0.625, 0.1433], ["Sb", 0.3836, 0.875, 0.1433], ["Sb", 0.6164, 0.125, 0.1433], ["Sb", 0.8836, 0.375, 0.1433], ["Sb", 0.6164, 0.625, 0.1433], ["Sb", 0.8836, 0.875, 0.1433], ["Ga", 0.0019, 0.0004, 0.0958], ["In", 0.2559, 0.2436, 0.0922], ["Ga", 0.0037, 0.4994, 0.0967], ["In", 0.2558, 0.7453, 0.0971], ["Ga", 0.4987, 0.9983, 0.0947], ["In", 0.7415, 0.2563, 0.0933], ["Ga", 0.5071, 0.4911, 0.0958], ["In", 0.7602, 0.7422, 0.094], ["Sb", 0.1302, 0.3915, 0.0463], ["Sb", 0.3713, 0.1011, 0.0408], ["Sb", 0.1199, 0.8696, 0.0518], ["Sb", 0.3867, 0.615, 0.0515], ["Sb", 0.6016, 0.3676, 0.0416], ["Sb", 0.8934, 0.1388, 0.0487], ["Sb", 0.6241, 0.8776, 0.0492], ["Sb", 0.8889, 0.608, 0.0466], ["Ga", 0.9821, 0.2976, 0.0045], ["In", 0.2077, 0.9958, 0.9919], ["Ga", 0.9959, 0.7578, 0.0059], ["In", 0.2606, 0.5115, 0.9912], ["Ga", 0.4577, 0.2431, 0.9923], ["In", 0.7332, 0.0344, 0.0072], ["Ga", 0.5404, 0.7105, 0.0127], ["In", 0.7581, 0.4818, 0.9945], ["O", 0.8364, 0.7257, 0.5326], ["O", 0.6497, 0.1119, 0.8909], ["O", 0.0159, 0.0376, 0.894], ["Hf", 0.4192, 0.6356, 0.928], ["O", 0.4319, 0.8488, 0.6503], ["O", 0.125, 0.6418, 0.8861], ["Si", 0.6712, 0.6825, 0.6221], ["O", 0.8648, 0.5223, 0.6605], ["Si", 0.8315, 0.7891, 0.5739], ["Hf", 0.155, 0.4882, 0.8856], ["O", 0.7886, 0.3248, 0.5982], ["O", 0.9946, 0.723, 0.7457], ["Si", 0.0408, 0.8324, 0.7658], ["O", 0.1637, 0.3153, 0.55], ["O", 0.7309, 0.1124, 0.6012], ["O", 0.0248, 0.6092, 0.5809], ["Hf", 0.07, 0.8791, 0.6278], ["O", 0.3496, 0.0461, 0.8675], ["O", 0.1736, 0.5643, 0.7591], ["O", 0.9908, 0.7555, 0.6655], ["O", 0.4153, 0.9165, 0.4965], ["Hf", 0.1609, 0.1196, 0.7678], ["Hf", 0.1938, 0.254, 0.9264], ["O", 0.3543, 0.3985, 0.5194], ["O", 0.0511, 0.3337, 0.7701], ["O", 0.2012, 0.9167, 0.6592], ["Si", 0.7139, 0.5291, 0.7839], ["Si", 0.3646, 0.0503, 0.7376], ["O", 0.3096, 0.293, 0.8824], ["O", 0.001, 0.8541, 0.8101], ["O", 0.6101, 0.023, 0.8146], ["Si", 0.3769, 0.8484, 0.5342], ["Hf", 0.0209, 0.9714, 0.5411], ["O", 0.0738, 0.1689, 0.7195], ["O", 0.7477, 0.8861, 0.5698], ["O", 0.9144, 0.2652, 0.8524], ["Hf", 0.1968, 0.0081, 0.8921], ["O", 0.5896, 0.9834, 0.6665], ["Hf", 0.1968, 0.7586, 0.9178], ["O", 0.3352, 0.8219, 0.8084], ["Hf", 0.879, 0.8283, 0.7076], ["O", 0.3503, 0.4463, 0.8027], ["Hf", 0.3998, 0.3793, 0.9203], ["O", 0.1678, 0.7643, 0.6039], ["Si", 0.2638, 0.8807, 0.7757], ["Hf", 0.1287, 0.6585, 0.7186], ["O", 0.6553, 0.6282, 0.9951], ["O", 0.7732, 0.6367, 0.8005], ["Hf", 0.5879, 0.3095, 0.8179], ["O", 0.3337, 0.5151, 0.8807], ["Si", 0.4998, 0.2074, 0.6044], ["O", 0.0073, 0.4127, 0.6171], ["O", 0.0799, 0.331, 0.89], ["O", 0.4836, 0.1964, 0.8373], ["O", 0.1203, 0.8713, 0.8773], ["O", 0.8309, 0.9289, 0.6682], ["O", 0.6339, 0.5827, 0.7498], ["O", 0.2535, 0.7073, 0.69], ["O", 0.8751, 0.8288, 0.9917], ["O", 0.2184, 0.2519, 0.7973], ["O", 0.8014, 0.8136, 0.8435], ["O", 0.471, 0.0846, 0.7167], ["Hf", 0.4538, 0.7735, 0.8397], ["O", 0.02, 0.0235, 0.6528], ["Hf", 0.5275, 0.0443, 0.8627], ["Si", 0.8333, 0.869, 0.949], ["O", 0.1689, 0.802, 0.7583], ["O", 0.6154, 0.6489, 0.5807], ["O", 0.6299, 0.7953, 0.6371], ["O", 0.9125, 0.8311, 0.9126], ["O", 0.4107, 0.4961, 0.9601], ["O", 0.2892, 0.1459, 0.5483], ["O", 0.3532, 0.7405, 0.8881], ["O", 0.0856, 0.5581, 0.6722], ["Si", 0.4106, 0.5013, 0.8401], ["O", 0.3277, 0.2817, 0.9645], ["Hf", 0.7666, 0.0246, 0.5428], ["O", 0.2215, 0.422, 0.9355], ["Si", 0.5507, 0.8611, 0.6658], ["O", 0.6781, 0.3046, 0.8713], ["O", 0.6024, 0.7987, 0.8015], ["O", 0.0657, 0.8306, 0.5219], ["O", 0.6676, 0.1491, 0.7085], ["O", 0.9972, 0.3502, 0.6934], ["Hf", 0.9592, 0.0931, 0.9453], ["Hf", 0.1355, 0.3959, 0.6659], ["Si", 0.9958, 0.2691, 0.7324], ["O", 0.6377, 0.0549, 0.5022], ["O", 0.9457, 0.8345, 0.5887], ["O", 0.4947, 0.4133, 0.8604], ["Hf", 0.9691, 0.6182, 0.636], ["O", 0.3476, 0.9234, 0.7422], ["O", 0.6631, 0.4652, 0.8208], ["O", 0.8819, 0.198, 0.6564], ["Si", 0.54, 0.6674, 0.5423], ["O", 0.5634, 0.8095, 0.7105], ["O", 0.2389, 0.9043, 0.9386], ["Hf", 0.7248, 0.2736, 0.7375], ["Hf", 0.9602, 0.641, 0.9173], ["O", 0.8877, 0.3753, 0.9738], ["O", 0.7454, 0.3699, 0.6863], ["O", 0.0407, 0.1345, 0.8027], ["O", 0.3438, 0.1074, 0.7804], ["O", 0.8775, 0.2385, 0.7431], ["Hf", 0.9257, 0.3562, 0.9128], ["O", 0.4591, 0.5638, 0.5398], ["O", 0.9943, 0.9167, 0.734], ["O", 0.874, 0.9778, 0.5031], ["Si", 0.8042, 0.6849, 0.8451], ["Hf", 0.3357, 0.5116, 0.5792], ["Hf", 0.8649, 0.0576, 0.6357], ["Si", 0.3439, 0.0576, 0.578], ["O", 0.8322, 0.2088, 0.9188], ["O", 0.5193, 0.8904, 0.8703], ["O", 0.5118, 0.7348, 0.9573], ["O", 0.4028, 0.2914, 0.6025], ["O", 0.511, 0.2724, 0.9383], ["O", 0.5899, 0.3322, 0.7601], ["O", 0.4704, 0.773, 0.5509], ["O", 0.9062, 0.0453, 0.577], ["Hf", 0.8727, 0.3493, 0.6473], ["O", 0.2064, 0.5523, 0.5536], ["O", 0.5647, 0.5724, 0.9121], ["O", 0.2737, 0.6552, 0.9548], ["O", 0.995, 0.4575, 0.5178], ["Hf", 0.6569, 0.7433, 0.7478], ["O", 0.3482, 0.6347, 0.6125], ["Hf", 0.6716, 0.6809, 0.9383], ["O", 0.8315, 0.0166, 0.8414], ["O", 0.2834, 0.0968, 0.6198], ["O", 0.7627, 0.1984, 0.5347], ["Hf", 0.1654, 0.0802, 0.6633], ["O", 0.783, 0.6937, 0.7106], ["O", 0.5314, 0.1822, 0.6506], ["Hf", 0.2997, 0.7711, 0.6411], ["O", 0.1735, 0.1595, 0.8666], ["O", 0.2166, 0.3826, 0.7146], ["Hf", 0.2088, 0.4196, 0.7741], ["Hf", 0.1272, 0.7079, 0.5466], ["O", 0.0441, 0.0196, 0.9817], ["O", 0.0373, 0.2376, 0.9548], ["O", 0.6039, 0.6669, 0.5011], ["O", 0.1358, 0.4306, 0.8297], ["O", 0.0172, 0.4963, 0.9209], ["O", 0.7843, 0.4573, 0.7545], ["Hf", 0.7207, 0.9166, 0.8095], ["O", 0.8338, 0.4539, 0.8847], ["O", 0.2355, 0.4173, 0.6153], ["O", 0.258, 0.088, 0.7129], ["Hf", 0.7417, 0.5313, 0.6979], ["O", 0.8001, 0.7023, 0.6113], ["O", 0.827, 0.9986, 0.9511], ["O", 0.767, 0.8659, 0.7553], ["Hf", 0.25, 0.2549, 0.5955], ["O", 0.1888, 0.9751, 0.7914], ["O", 0.5968, 0.2596, 0.5797], ["O", 0.7154, 0.6401, 0.8757], ["O", 0.921, 0.6582, 0.8598], ["O", 0.4662, 0.0954, 0.5833], ["Hf", 0.6693, 0.2385, 0.9332], ["O", 0.0605, 0.7242, 0.9553], ["O", 0.1154, 0.6377, 0.4897], ["O", 0.4638, 0.6149, 0.8314], ["Hf", 0.958, 0.9089, 0.8624], ["Hf", 0.3247, 0.1835, 0.8376], ["O", 0.6527, 0.5906, 0.6547], ["O", 0.2755, 0.7719, 0.5243], ["Hf", 0.68, 0.47, 0.8852], ["O", 0.1178, 0.9796, 0.5862], ["O", 0.2123, 0.1033, 0.941], ["O", 0.0709, 0.068, 0.4995], ["O", 0.1547, 0.2385, 0.644], ["Hf", 0.7871, 0.1718, 0.8536], ["O", 0.6882, 0.4, 0.941], ["O", 0.6541, 0.1586, 0.9825], ["Si", 0.7214, 0.2299, 0.5799], ["O", 0.3406, 0.9319, 0.5699], ["O", 0.7156, 0.8296, 0.9388], ["Hf", 0.0639, 0.2704, 0.8309], ["Hf", 0.0803, 0.45, 0.5642], ["O", 0.7197, 0.2215, 0.8023], ["Si", 0.5679, 0.0995, 0.6851], ["O", 0.8212, 0.6177, 0.9455]]}, "definitions": "The barrier for holes is the channel's valence edge less the insulator's, and that for electrons is the insulator's conduction edge less the channel's. By our own rule, the glass's valence edge passes over one filled level for every 20 anions, which in oxides usually puts it 0.2 to 0.7 eV under the highest, and with nitrogen can put it further. Its conduction edge passes over up to as many empty levels that are spread over fewer than ten atoms.", "notes_on_the_results": {"caveats": ["The channel has next to no gap in this calculation, and any that the real one has would lower the barrier for electrons."]}, "run_times": ["r²SCAN and HSE06 on the channel's crystal in our DFT code (8 atoms): 296 s on 16 vCPUs (Intel Xeon).", "melt, quench and vibrations of the glass with PET-MAD, 6 runs (102 atoms): 1,969 to 2,621 s each on 4 vCPUs (AMD EPYC).", "r²SCAN relaxation of the glass in our DFT code, 6 runs (102 atoms): 174 to 953 s each on 16 vCPUs (AMD EPYC, Intel Xeon).", "levels of the glass in our DFT code, once with HSE06 and twice with dielectric-dependent PBE0, 6 runs (102 atoms): 341 to 704 s each on 16 vCPUs (AMD EPYC, Intel Xeon).", "melt and quench of the insulator on the channel with PET-MAD, 10 runs (271 atoms): 884 to 1,641 s each on 16 vCPUs (AMD EPYC, Intel Xeon).", "r²SCAN relaxation of the stack in our DFT code, 10 runs (271 atoms): 520 to 1,598 s each on 16 vCPUs (AMD EPYC, Intel Xeon)."]}